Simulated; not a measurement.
{"property": "binding of a point defect to a dislocation", "host": "AlSb", "host_structure": "zinc-blende", "dislocation": "90° Shockley partial", "burgers_vector": "1/6⟨112⟩, 2.52 Å long", "line": "⟨110⟩", "glide_plane": "{111}", "core": "Sb core", "form": "glide set, with the double-period reconstruction", "defect": "Au in place of Al", "series": ["Substitutes for Al, and its vacancy, at the 90° Shockley partial (Sb core; double period) in AlSb, by defect", "Au in place of Al at the dislocations of AlSb, by dislocation"], "definition": "The defect's energy in the perfect crystal less that at its best place found at the core, each over the same cell without it, so that a positive value means attraction. The defect is defined by the atoms added and removed, and may take any shape. The main value has the Fermi level 40% of the way up each method's own gap, which is about as near to the middle as the clean cores stay neutral in both r²SCAN and HSE06, and on each side the charge that HSE06 makes stable there, among those found. The cores' own bands keep their filling.", "cell": "A periodic cell of 576 atoms, 17.5 Å long along the line, has two straight dislocations of opposite sign, joined by a ribbon of intrinsic stacking fault. Each lies 21 Å from the nearest other, and the cell was strained to cancel its mean stress, except along the line. The two cores are chemically unlike, and can carry opposite charges, which shifts each one's electrostatic potential. One dislocation takes the defect.", "method": "Plane-wave PAW DFT in our DFT code, at 0 K, with no vibrations or spin–orbit coupling. Every run has a cutoff of 330 eV (the middle of its fade, and below the program's default for many elements), with our DFT code's larger frozen core for Sb, and Gaussian smearing of 0.01 eV. r²SCAN relaxed the structures, at its own lattice. The values in HSE06 and a dielectric-dependent r²SCAN hybrid (9.7% exact exchange, which is 1/ε∞ in r²SCAN) are single points on those. Each supercell's energy follows our DFT code's search for lower electronic states, magnetic ones included. The reference is a perfect supercell of 576 atoms with the same length along the line. Forces are under 0.02 eV/Å, at the k-point (¼, ¼, ¼). Charged cells have Kumagai and Oba's correction, with r²SCAN's static permittivity (a mean of 11.6), and the two cells are aligned by the potential at the atoms farthest from the cores. A charge counts only where our own test finds its carriers bound to the defect, and not spread through the cell or along a core. A carrier that only a hybrid's own relaxation would trap is missed.", "search": "At the core the learned potential PET-MAD made 65 relaxations, from unlike sites and from random leaps. At each charge of the main search another learned potential relaxed 45 starts. DFT relaxed 14 structures: the lowest of those and some sites picked for their strain or bonding, and at other charges its own lowest and some with a bond opened. The perfect crystal was searched likewise, with 8 in DFT.", "known_errors": "This kind of calculation missed its small check against measurements. In Si, r²SCAN binds neutral O 44% and neutral B 90% more strongly than measured, and neutral Au 53% more weakly, though measurements average over sites. A weaker check of sites, mostly against images of nitride alloys, passed with 9 of 10: in eight cases in GaN, AlN and diamond (four from one experiment) r²SCAN puts the solute on the observed side of the core, as its size alone would, and in GaN it picks the dislocation that gathers more Al, but not the one that gathers more Mg. Binding energies in other hosts, and the charge levels, are unchecked. In 15 repeats, a cell with 1.8 times the atoms changed r²SCAN's binding by 0.025 eV (3%) on average, and by up to 0.08 eV (20%) for a charged dopant in GaAs. In 5, a longer line changed it by 0.016 eV (1%) on average. In 29 random cases, two searches from different seeds, one twice as wide and neither with exchanges of atoms, gave main values within 0.05 eV in 25. For a vacancy and an interstitial in SiC they differed by 0.6 and 0.7 eV (19 and 66%). In 6 cases the energy at some charge differed by over 0.1 eV, so the other charges and the levels are less sure. On 67 bindings in 14 semiconductors, r²SCAN in VASP differed by 0.024 eV (2%) on average, and at most by 0.18 eV (43%), for Cu in InP. That leaves out five in which VASP ended in another spin state, and those in which it gave no value. In 58 tests of r²SCAN, PBEsol and RPBE on small cells, these settings gave forces within 0.5% of those at 600 eV with the default cores.", "doubts": ["A charged defect's binding here includes the electrostatic potential of a charged line, which depends on the distance to the other core, and in a real crystal on its screening."], "charge": {"at_the_core": -2, "in_the_perfect_crystal": -1}, "binding_energy_eV": {"r²SCAN": 1.17, "HSE06": 1.18, "dielectric-dependent r²SCAN hybrid": 1.18}, "agreement": "All find attraction. They span 0.01 eV, or 1% of their mean size.", "by_charge": {"+2": {"r²SCAN at the core": "not calculated", "r²SCAN in the perfect crystal": "4 Sb at 2.68–2.69 Å, 0.0 μB, and metastable, as freeing carriers to a band gains 0.09 eV"}, "+1": {"r²SCAN at the core": "not calculated", "r²SCAN in the perfect crystal": "4 Sb at 2.68–2.70 Å, 3.0 μB"}, "0": {"r²SCAN at the core": "leaves holes in a band", "r²SCAN in the perfect crystal": "4 Sb at 2.68–2.69 Å, 0.0 μB"}, "−1": {"r²SCAN at the core": "4 Sb at 2.67–2.72 Å, 1.0 μB", "r²SCAN in the perfect crystal": "4 Sb at 2.68–2.69 Å, 1.0 μB", "binding_eV": {"r²SCAN": 1.11, "HSE06": 1.13}}, "−2": {"r²SCAN at the core": "4 Sb at 2.67–2.70 Å, 0.0 μB", "r²SCAN in the perfect crystal": "4 Sb at 2.67 Å, 0.0 μB", "binding_eV": {"r²SCAN": 1.22, "HSE06": 1.21}}, "−3": {"r²SCAN at the core": "4 Sb at 2.67–2.72 Å, 1.0 μB, but not stable while the clean core is neutral, so the core itself may hold these carriers", "r²SCAN in the perfect crystal": "not calculated"}}, "charge_levels": {"about": "Transitions between the charges that count, in eV above the perfect crystal's valence edge, so with no shallow, hydrogen-like ones. HSE06 has only the charges that r²SCAN makes stable, or nearly so, in or near its gap, at the core or in the crystal. The core's are given only within the window in which the clean core stays neutral, as judged by the clean array's bands and by opening a bond to trap two carriers. Here it's narrowed by a deeper trap, which separate runs found by relaxing a guest's charged form without the guest.", "r²SCAN": {"crystal's_gap": 1.52, "in_the_perfect_crystal": {"+1/0": 0.03, "0/−1": 0.32, "−1/−2": 0.65}, "window": [0.31, 0.63], "at_the_core": {"−1/−2": 0.54}, "binding_eV_with_the_Fermi_level_at_the_window's_ends": [1.1, 1.2]}, "HSE06": {"crystal's_gap": 1.79, "in_the_perfect_crystal": {"+1/0": 0.07, "0/−1": 0.4, "−1/−2": 0.74}, "window": [0.31, 0.85], "at_the_core": {"−1/−2": 0.66}, "binding_eV_with_the_Fermi_level_at_the_window's_ends": [1.04, 1.21]}}, "structures_in_r²SCAN": {"about": "Of the main states. Atoms are given in Å from the guest, with z along the line, and at the core y normal to {111}. The crystal's nearest neighbours are 2.68 Å apart. A Löwdin charge depends on its basis, and suits only a comparison of the two places.", "clean_core": {"period_ang": 8.74, "in_8.74_ang_of_line": {"rings_of_3_4_5_or_7_atoms": {"5": 4, "7": 8}, "atoms_without_their_four_usual_neighbours": {"Sb bonded to 3 Al and 1 Sb": 4}}, "shortest_and_longest_bonds_ang": {"Al–Sb": [2.61, 2.79], "Sb–Sb": [2.9, 2.9]}, "least_and_greatest_bond_angle_deg": [95, 133]}, "at_the_core": {"ang_from_the_core's_middle": 1.4, "side": "away from the extra half-plane (stretched)", "clean_site's_Voronoi_volume_percent_over_the_crystal's": 2.0, "clean_site's_neighbours": {"Sb": 4}, "electron's_potential_energy_at_the_clean_site_over_the_far_atoms'_eV": -0.51, "nearest_atoms": "4 Sb at 2.67–2.70 Å", "ang_off_its_site": 0.2, "host_atoms_that_moved_over_0.3_bonds": 0, "Lowdin_charge_e": 0.5, "moment_added_to_the_cell_muB": 0.0, "charge_correction_eV": 0.24, "atoms": ["Au 0.00 0.00 0.00", "Sb -0.92 2.48 -0.38", "Sb 2.33 -1.22 -0.59", "Sb -1.49 -1.25 -1.86", "Sb -0.29 -1.25 2.38", "Al 1.60 3.32 -0.48", "Al 3.54 -0.25 1.53", "Sb 2.97 2.40 1.67", "Al 3.32 -0.23 -2.78", "Al -0.84 -3.85 1.90", "Al -2.29 3.32 1.74", "Sb -4.22 -1.33 -0.77", "Sb 2.31 -1.33 3.64", "Al -1.74 -0.25 4.32", "Sb 2.94 2.43 -2.68", "Al 2.65 -3.85 -0.50", "Al -1.07 -3.86 -2.48", "Al -1.80 -0.25 -4.36", "Sb -1.07 2.37 3.97", "Al -2.29 3.30 -2.54"]}, "in_the_perfect_crystal": {"nearest_atoms": "4 Sb at 2.68–2.69 Å", "ang_off_its_site": 0.03, "host_atoms_that_moved_over_0.3_bonds": 0, "Lowdin_charge_e": 0.54, "moment_added_to_the_cell_muB": 1.0, "guest's_Hirshfeld_moment_muB": 0.17, "charge_correction_eV": 0.07, "atoms": ["Au 0.00 0.00 0.00", "Sb 1.24 -0.88 2.21", "Sb 0.10 2.68 -0.04", "Sb -2.49 -0.99 -0.04", "Sb 1.21 -0.86 -2.24", "Al -3.72 -0.05 2.12", "Al -1.19 3.54 2.12", "Al 3.73 0.00 -2.20", "Al -3.74 -0.05 -2.18", "Al 3.74 -0.01 2.18", "Al -1.20 3.55 -2.18", "Al 1.26 -3.53 2.19", "Al 1.25 -3.52 -2.20", "Al 0.04 -0.02 4.38", "Al 0.02 -0.01 -4.43", "Al 2.55 3.62 -0.02", "Al -2.55 -3.62 -0.02"]}}, "run_times": ["r²SCAN relaxation of the host alone in the dipole's cell, with a search for lower electronic states, in our DFT code (576 atoms): 659 s on 32 vCPUs (AMD EPYC).", "a search of a defect's sites and shapes, with the learned potential PET-MAD, 2 runs (576 atoms): 180 to 195 s each on 16 vCPUs (AMD EPYC).", "r²SCAN relaxation of the defect in the dipole's cell, with a search for lower electronic states, in our DFT code, 14 runs (576 atoms): 60 to 265 s each on one H100.", "relaxations with a learned potential, and not DFT, 10 runs (576 atoms): 3 to 8 s each on one shared H100.", "HSE06 single point of the defect in the dipole's cell, with a search for lower electronic states, in our DFT code, 3 runs (576 atoms): 74 to 80 s each on one H100.", "HSE06 single point of the host alone in the dipole's cell, with a search for lower electronic states, in our DFT code (576 atoms): 63 s on one H100.", "r²SCAN relaxation of carriers that the clean core traps, in the dipole's cell, with a search for lower electronic states, in our DFT code, 2 runs (576 atoms): 58 to 95 s each on one H100.", "HSE06 single point of carriers that the clean core traps, in the dipole's cell, with a search for lower electronic states, in our DFT code (576 atoms): 68 s on one H100.", "dielectric-dependent r²SCAN hybrid single point of the defect in the dipole's cell, with a search for lower electronic states, in our DFT code (576 atoms): 99 s on one H100.", "dielectric-dependent r²SCAN hybrid single point of the host alone in the dipole's cell, with a search for lower electronic states, in our DFT code (576 atoms): 90 s on one H100.", "r²SCAN relaxation of the host alone in the perfect supercell, with a search for lower electronic states, in our DFT code (576 atoms): 31 s on one H100.", "r²SCAN relaxation of the defect in the perfect supercell, with a search for lower electronic states, in our DFT code, 8 runs (576 atoms): 45 to 266 s each on one H100.", "HSE06 single point of the defect in the perfect supercell, with a search for lower electronic states, in our DFT code, 5 runs (576 atoms): 75 to 481 s each on one H100.", "HSE06 single point of the host alone in the perfect supercell, with a search for lower electronic states, in our DFT code (576 atoms): 67 s on one H100.", "dielectric-dependent r²SCAN hybrid single point of the defect in the perfect supercell, with a search for lower electronic states, in our DFT code (576 atoms): 135 s on one H100.", "dielectric-dependent r²SCAN hybrid single point of the host alone in the perfect supercell, with a search for lower electronic states, in our DFT code (576 atoms): 93 s on one H100."]}